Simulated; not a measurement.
{"formula": "CsTl2CdF5", "space_group": "Immm", "property": "Bader charges", "method": {"name": "r²SCAN, with Bader's analysis of the density", "program": "our DFT code", "known_error": "In our tests on over 100 crystals, our DFT code's and VASP's mean charges of an element differed by 0.01 e in the median, and by about 0.3 e at most, in perchlorates, where our DFT code's match a calculation with all the electrons."}, "notes": ["A Bader charge is not an oxidation state: in a salt it's usually smaller, and in an alloy it also counts how the atoms share the space.", "Our own script averages the atoms' charges, and gives any maximum of the density on a bond between two like atoms of a non-metal or metalloid to those atoms.", "The values leave out spin–orbit coupling.", "The remaining notes are on the crystal's structure and ground state.", "Without spin–orbit coupling, the gap in r²SCAN of a halide of Tl or Pb is typically about 10% too narrow.", "With spin–orbit coupling a gap in r²SCAN is usually too narrow, so it needn't be nearer the real one than the gap without."], "values": {"mean_charges_e": {"Cs": 0.91, "Tl": 0.85, "Cd": 1.47, "F": -0.82}, "mean_basin_volumes_Å3": {"Cs": 35.3, "Tl": 29.8, "Cd": 13.6, "F": 15.3}}, "structure": {"cell": {"a": 4.395, "b": 6.474, "c": 12.999}, "sites": [["Cs", "2a", 0, 0, 0], ["Tl", "4j", 0.5, 0, 0.2827], ["Cd", "2c", 0.5, 0.5, 0], ["F", "2d", 0.5, 0, 0.5], ["F", "8l", 0, 0.2371, 0.375]], "relaxed_in": "r²SCAN", "starting_structure": "a calculated one from the Alexandria database"}, "ground_state": {"method": "r²SCAN", "program": "our DFT code", "energy_above_hull_meV_per_atom": 40, "magnetic_order": "none"}, "run_times": {"this_property": ["Our DFT code, r²SCAN single point with Bader charges (9 atoms, 192 k-points): 19 s on 4 vCPUs (Intel Xeon)."]}}